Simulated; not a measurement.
{"formula": "RbVP2S7", "space_group": "C2", "property": "magnetic ordering temperature, exchange couplings and magnons", "method": {"name": "r²SCAN+rVV10 fit to collinear orders' energies, with a classical Monte Carlo", "program": "The DFT code and UppASD 6.0.2", "known_error": "On insulators in our tests, it came within a quarter of the measured ordering temperature for 8 of 17, and was mostly too high."}, "notes": ["The couplings are from the energies of collinear orders, with the relaxed crystal held. 10 runs were made, in cells of up to 22 atoms. The k-meshes have 36 to 45 points.", "The magnons are from linear spin-wave theory without anisotropy.", "The Curie–Weiss temperature is much rougher than an ordering temperature, and can have the wrong sign where couplings compete.", "A coupling's neighbours are the number of such pairs that an atom of its first site has, on average.", "With the same couplings, quantum spins S would have mean-field and Curie–Weiss temperatures (S + 1)/S times as large as these classical ones.", "The remaining notes are on the crystal's structure and ground state.", "Without a U, the gap in r²SCAN+rVV10 of a compound with moments on an open d shell can be several times too narrow.", "r²SCAN+rVV10 can choose the wrong magnetic order, or give one to a crystal that really has none."], "structure": {"cell": {"a": 8.589, "b": 9.572, "c": 6.431, "beta": 97.83}, "sites": [["Rb", "2a", 0, 0, 0], ["V", "2b", 0, 0.3837, 0.5], ["P", "4c", 0.198, 0.7398, 0.5851], ["S", "2b", 0, 0.875, 0.5], ["S", "4c", 0.1322, 0.5672, 0.7286], ["S", "4c", 0.1602, 0.3589, 0.2116], ["S", "4c", 0.1915, 0.221, 0.6732]], "relaxed_in": "r²SCAN+rVV10", "starting_structure": "a calculated one from the Materials Project"}, "values": {"neel_temperature_K": 6.7, "mean_field_temperature_K": 12, "curie_weiss_temperature_K": -14, "model_keeps_the_order": true, "magnon_bandwidth_meV": 3.7, "fastest_magnon_speed_km_per_s": 2.4, "slowest_magnon_speed_km_per_s": 0.8, "mean_spins_with_what_they_induce_μB": {"V": 2.0}, "chief_couplings": [{"pair": "V–V", "distance_Å": 6.43, "neighbours": 4, "spins": "opposed", "J_meV": -0.83}, {"pair": "V–V", "distance_Å": 6.43, "neighbours": 2, "spins": "parallel", "J_meV": 0.1}, {"pair": "V–V", "distance_Å": 8.59, "neighbours": 2, "spins": "parallel", "J_meV": -0.24}]}, "ground_state": {"method": "r²SCAN+rVV10", "program": "dft", "energy_above_hull_meV_per_atom": 0, "magnetic_order": "antiferromagnetic"}, "notes_on_the_results": {"notes": ["They are fitted to E = −Σ J e·e over pairs of unit vectors, so a positive J favours parallel spins. There are 4 couplings, out to 8.7 Å, which take in those of longer bonds. Of the couplings, 1 is too small to tell from none, and taken as none. The fit misses the energies by 0.02 meV per spin, where those energies span 3.5 meV per spin.", "All of one atom's couplings add up to: V +3.03 meV. In such a sum each counts as positive where it favours this order. In the model, parallel spins lie 3.3 meV per spin above this order, with the structure held.", "In the model this order is stable against every small turn, so no spiral, canting or other order lies lower."]}, "run_times": {"this_property": ["r²SCAN+rVV10 single point, 10 runs (22 atoms, spin-polarised): from 14 s to 42 s (both of those: 40 k-points) on 16 vCPUs, summing to 3.8 min.", "UppASD, classical Heisenberg Monte Carlo temperature scan with the model's ground state and spin waves (2 spins and 8 couplings per cell, supercells of some thousands of spins): 24 s on 16 vCPUs (AMD EPYC).", "Together these used 66 vCPU-minutes."]}}